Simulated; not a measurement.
{"formula": "Cd4ZnTe5", "space_group": "R3m", "property": "effective masses", "method": {"name": "r²SCAN+rVV10 without spin–orbit coupling or phonons, as the bare bands' conductivity masses, averaged over each edge's carriers at 300 K", "program": "The DFT code and BoltzTraP2 26.3.1", "known_error": "In our tests against HSE06 with spin–orbit coupling, r²SCAN's mean masses were 8% off for the electrons of 12 semiconductors and 13% off for the holes of nine, which were mostly too light."}, "notes": ["A carrier's mass is the harmonic mean over directions.", "The distance to the next band is the least at one k-point, among the states within 0.1 eV of the edge.", "Spin–orbit coupling on its heavy atoms can change the masses markedly.", "Spin–orbit coupling splits a degenerate valence top, and can make the holes' density-of-states mass lighter.", "The remaining notes are on the crystal's structure and ground state.", "Without spin–orbit coupling, a narrow gap in r²SCAN+rVV10 of a compound of Sb, Te, Hg or Tl can be too wide as well as too narrow.", "With spin–orbit coupling a gap in r²SCAN+rVV10 is usually too narrow, so it needn't be nearer the real one than the gap without."], "structure": {"cell": {"a": 4.543, "c": 55.94}, "sites": [["Cd", "3a", 0, 0, 0], ["Cd", "3a", 0, 0, 0.1969], ["Cd", "3a", 0, 0, 0.4015], ["Cd", "3a", 0, 0, 0.5985], ["Zn", "3a", 0, 0, 0.7997], ["Te", "3a", 0, 0, 0.1465], ["Te", "3a", 0, 0, 0.3512], ["Te", "3a", 0, 0, 0.5482], ["Te", "3a", 0, 0, 0.7526], ["Te", "3a", 0, 0, 0.9497]], "relaxed_in": "r²SCAN+rVV10", "starting_structure": "a calculated one from the Alexandria database"}, "values": {"electron_mass_mₑ": 0.11, "electron_masses_by_direction_mₑ": {"in the ab plane": 0.1, "along c": 0.12}, "electron_density_of_states_mass_mₑ": 0.1, "effective_density_of_conduction_states_at_300_K_per_cm3": 8.3e+17, "conduction_bottom_at": "Γ", "distance_to_the_next_conduction_band_eV": 0.61, "hole_mass_mₑ": 0.64, "hole_masses_by_direction_mₑ": {"in the ab plane": 0.49, "along c": 1.7}, "hole_density_of_states_mass_mₑ": 1.3, "effective_density_of_valence_states_at_300_K_per_cm3": 3.7e+19, "valence_top_at": "Γ", "distance_to_the_next_valence_band_eV": 0.0}, "ground_state": {"method": "r²SCAN+rVV10", "program": "dft", "energy_above_hull_meV_per_atom": 14, "magnetic_order": "none"}, "notes_on_the_results": {"notes": ["Two bands meet at the valence top."]}, "run_times": {"this_property": ["r²SCAN+rVV10 single point with band energies (10 atoms, 25 k-points, bands at 24 k-points): 19 s on 4 vCPUs (Intel Xeon).", "r²SCAN+rVV10 single point with band energies, 5 runs (10 atoms, 25 k-points): from 16 s (bands at 320 k-points) to 27 s (bands at 229 k-points) on 16 vCPUs (AMD EPYC), summing to 1.8 min.", "BoltzTraP2, band interpolation and Boltzmann transport (10 atoms, 8 bands, 547 irreducible k-points): 14 s on 4 vCPUs (AMD EPYC).", "Together these used 32 vCPU-minutes."]}}